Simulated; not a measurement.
{"formula": "Rb2Ga2O(BO3)2", "space_group": "P2_1/c", "property": "Bader charges", "method": {"name": "r²SCAN, with Bader's analysis of the density", "program": "our DFT code", "known_error": "In our tests on over 100 crystals, our DFT code's and VASP's mean charges of an element differed by 0.01 e in the median, and by about 0.3 e at most, in perchlorates, where our DFT code's match a calculation with all the electrons."}, "notes": ["Sites are numbered by element in the order of the structure's list, and are given only where an element's atoms differ by 0.05 e or more.", "A Bader charge is not an oxidation state: in a salt it's usually smaller, and in an alloy it also counts how the atoms share the space.", "Our own script averages the atoms' charges, and gives any maximum of the density on a bond between two like atoms of a non-metal or metalloid to those atoms.", "The remaining notes are on the crystal's structure and ground state.", "The gap in r²SCAN is typically 20 to 30% too narrow, by our tests."], "structure": {"cell": {"a": 8.743, "b": 7.805, "c": 11.949, "beta": 104.01}, "sites": [["Rb", "4e", 0.0316, 0.1262, 0.1261], ["Rb", "4e", 0.4414, 0.6213, 0.8472], ["Ga", "4e", 0.186, 0.5659, 0.1339], ["Ga", "4e", 0.3464, 0.1206, 0.8875], ["B", "4e", 0.1545, 0.0937, 0.4131], ["B", "4e", 0.3137, 0.6322, 0.5615], ["O", "4e", 0.0178, 0.0041, 0.3674], ["O", "4e", 0.1878, 0.7053, 0.5947], ["O", "4e", 0.2116, 0.1994, 0.3408], ["O", "4e", 0.2422, 0.0705, 0.5239], ["O", "4e", 0.2881, 0.027, 0.0122], ["O", "4e", 0.3247, 0.5352, 0.2722], ["O", "4e", 0.4549, 0.7177, 0.58]], "relaxed_in": "r²SCAN", "starting_structure": "a measured one from the Crystallography Open Database"}, "values": {"mean_charges_e": {"Rb": 0.88, "Ga": 1.97, "B": 2.41, "O": -1.5}, "charges_of_unlike_sites_e": {"O1": -1.54, "O2": -1.52, "O3": -1.53, "O4": -1.52, "O5": -1.53, "O6": -1.36, "O7": -1.53}, "mean_basin_volumes_Å3": {"Rb": 26.5, "Ga": 8.8, "B": 1.7, "O": 17.4}}, "ground_state": {"method": "r²SCAN", "program": "our DFT code", "energy_above_hull_meV_per_atom": 0, "magnetic_order": "none"}, "run_times": {"this_property": ["Our DFT code, r²SCAN single point with Bader charges (52 atoms, 60 k-points): 53 s on 16 vCPUs (AMD EPYC)."]}}